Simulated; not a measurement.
{"formula": "LaNi2Pd3", "space_group": "P6/mmm", "property": "magnetic ground state among collinear orders", "method": {"name": "r²SCAN", "program": "dft", "known_error": "On metals of V to Ni other than oxides and halides in our tests, it told rightly whether a magnet has a net moment or is an antiferromagnet in 82 of 96, made strong magnets' net moments 14% too large on average, and gave moments to 13 of 22 that have no magnetic order. Its competing phases and elements may have used any of our builds. Put on one zero, their energies agreed within 0.13 meV per atom in nine of ten, but about one magnetic run in fifty ended in another state."}, "notes": ["The moments are spins alone, and a site's is that within a sphere whose radius is about 0.4 of its atom's shortest bond.", "Moments that are too large can reverse the polarisation's sign, as they do in iron.", "In our tests r²SCAN made most magnetic metals' net moments too large, a few by over half. A weak moment can be several times too large, and even a large one may not be real."], "caution": "Some of these results are doubtful; see the notes after them.", "values": {"magnetic_order": "ferromagnetic", "kind_of_order_is_decided_in_this_method": true, "net_moment_μB_per_formula_unit": 1.33, "magnetisation_T": 0.15, "site_moments_μB": {"La": -0.07, "Ni": 0.57, "Pd": 0.16}, "spin_polarisation_at_fermi_level_percent": -59, "list_of_orders": [{"order": "parallel spins", "energy_meV_per_magnetic_atom": 0}, {"order": "spins opposed in none of the Ni–Ni pairs at 3.08 Å and half at 4.09 Å", "energy_meV_per_magnetic_atom": 18.2}, {"order": "spins opposed in none of the Ni–Ni pairs at 3.08 Å and all at 4.09 Å", "energy_meV_per_magnetic_atom": 23}, {"order": "spins opposed in all of the Ni–Ni pairs at 3.08 Å and all at 4.09 Å (0.4 μB on Ni)", "energy_meV_per_magnetic_atom": 23}]}, "structure": {"cell": {"a": 5.328, "c": 4.095}, "sites": [["La", "1a", 0, 0, 0], ["Ni", "2c", "1/3", "2/3", 0], ["Pd", "3g", 0.5, 0, 0.5]], "relaxed_in": "r²SCAN", "starting_structure": "a calculated one from the Open Quantum Materials Database"}, "ground_state": {"method": "r²SCAN", "program": "dft", "energy_above_hull_meV_per_atom": 117}, "notes_on_the_results": {"notes": ["By their coarse meshes of k-points, the list's energies can be several meV off.", "The polarisation is averaged over about 0.1 eV, and is negative since it favours the minority spin.", "This is the lowest state found from ten collinear starts. The list's distances and energies, per Ni, are from rougher runs with fewer k-points, on the structure relaxed from parallel spins. With the two compared states relaxed and with the full k-points, the best other state of short period (spins opposed in none of the pairs at 3.08 Å and all at 4.09 Å) lies 23 meV per Ni higher. An order that turns over less often, as with two layers up and two down, or unevenly, as with one spin in four, lies closer to parallel spins, at +18.2 meV per Ni in the rougher runs, but isn't counted as the best other state. The list leaves out further states, from +25 up."]}}